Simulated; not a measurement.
{"formula": "Au2MnAl", "space_group": "Fm-3m", "property": "phonon-limited electrical resistivity", "method": {"name": "An attempt at harmonic phonons and their coupling to each spin's electrons by linear response in PBEsol, without spin–orbit coupling", "program": "dft", "known_error": "It leaves out magnons and disorder of the spins, and in our tests it gave 0.24 to 0.79 times the measured resistivities of seven magnets that are ordered at 300 K, and Fe's current a polarisation of 21%, against 77% measured in a film (arXiv:2412.20531)."}, "notes": ["It's in PBEsol since we don't run r²SCAN's linear response on magnets.", "The remaining notes are on the crystal's structure and ground state.", "r²SCAN can give a metal moments that are too large, or that the real one lacks, and can choose the wrong order."], "structure": {"cell": {"a": 6.366}, "sites": [["Au", "8c", 0.25, 0.25, 0.25], ["Mn", "4a", 0, 0, 0], ["Al", "4b", 0.5, 0.5, 0.5]], "relaxed_in": "r²SCAN", "starting_structure": "a calculated one from the Materials Project"}, "values": {"resistivity_300K_microohm_cm": null}, "ground_state": {"method": "r²SCAN", "program": "dft", "energy_above_hull_meV_per_atom": 16, "magnetic_order": "ferromagnetic"}, "notes_on_the_results": {"notes": ["No value is given. In PBEsol it has an imaginary harmonic phonon, of 1.8i meV at q = (1, 0.2, 0.2) in the reciprocal axes of the cell that is given, which is small enough to be an error of the meshes or the functional. In that phonon, Au has 53% of the atoms' mean square displacement, Al 24% and Mn 23%. Of the mean square motion between Au and its nearest neighbours (Mn and Al), nearly all is across the bonds. There were 4 runs, in which the phonons' mesh, the k-points and the Fermi surface's mesh stood for supercells of the following widths. At 13, 40 and 98 Å, some phonons came out imaginary between the calculated wavevectors. At 18, 36 and 116 Å, the same happened. At 22, 44 and 116 Å, a calculated phonon was imaginary, at 1.8i meV. At 22, 67 and 116 Å, the same happened. For the linear response, the crystal was first relaxed again in PBEsol, where its volume is 3.4% smaller. The moments within its atoms' spheres are 10% below the ground state's, and its net moment is 3.78 μB per formula unit, against the ground state's 4.13."]}, "run_times": {"this_property": ["PBEsol single point (4 atoms, 5×5×5 k-mesh, spin-polarised): 4 s on 4 vCPUs (AMD EPYC).", "PBEsol relaxation, 2 runs (4 atoms, spin-polarised): 8 s (8×8×8 k-mesh, 5 steps) and 15 s (15×15×15 k-mesh, 4 steps) on 4 vCPUs (AMD EPYC).", "PBEsol DFPT electron–phonon coupling with its ground state and Boltzmann resistivity, stopped early after an imaginary phonon (4 atoms, 9×9×9 k-mesh, 3×3×3 q-mesh, spin-polarised): 4.8 min on 16 vCPUs (AMD EPYC).", "PBEsol DFPT electron–phonon coupling with its ground state and Boltzmann resistivity, stopped early after an imaginary phonon, 3 runs (4 atoms, spin-polarised): from 3.5 min (8×8×8 k-mesh, 4×4×4 q-mesh) to 36 min (15×15×15 k-mesh, 5×5×5 q-mesh) on 60 vCPUs, summing to 48 min.", "Together these used 50 vCPU-hours."]}}